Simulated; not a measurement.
{"formula": "Ba2Pt3CuGa4", "space_group": "P-4m2", "property": "optical response and colour of a metal", "method": {"name": "r²SCAN", "program": "dft", "known_error": "In our tests on 21 metals, its reflectance near 633 nm missed the measured one by 4 percentage points in the median, but by 19 to 28 in copper, TiN and AuAl₂, and in an earlier test by 38 in VN."}, "notes": ["The spectrum is that of independent particles, without local fields or spin–orbit coupling. The free electrons' damping isn't calculated, but taken as 0.1 eV. The transitions between bands are smeared by 0.1 eV, and their lifetimes, which would smooth peaks and dips, are left out.", "A reflectance is a flat surface's at normal incidence, and the colour is that of its mirror reflection in daylight. They and ε are means over polarisations. The film is free-standing and has that mean ε, and the sunlight is AM1.5G. The sphere is far smaller than the wavelength, and a value for a range is a mean over photon energy. The dip is the lowest clear local minimum from 390 to 750 nm, and its place is only rough.", "The lowest plasmon is taken as the first energy at which ε₁ rises through zero with an ε₂ under 2, or under 5 if that zero is sharp. The strongest peak of energy loss can lie far higher. Over 8 eV ε₁ often grazes zero, so the plasmon can be many eV wide, and another zero could have counted. Its energy hasn't been tested against measurement."], "values": {"unscreened_plasma_energy_of_free_electrons_eV": 4.26, "least_unscreened_plasma_energy_over_polarisations_eV": 2.84, "polarisation_of_plasmon_and_onset": "across c", "lowest_plasmon_eV": 11.84, "interband_onset_eV": null, "reflectance_percent": {"450 nm": 49, "550 nm": 62, "633 nm": 61, "650 nm": 62}, "permittivity_at_633_nm": {"ε1": -7.5, "ε2": 16}, "dip_in_reflectance": {"wavelength_nm": 420, "reflectance_percent": 41}, "interband_ε2": {"0.5 eV": 73, "0.75 eV": 53, "1 eV": 32, "1.25 eV": 23, "1.5 eV": 23, "2 eV": 15, "3 eV": 8.0, "5 eV": 6.5}, "plasmonic_quality_−ε1/ε2_at_633_nm": 0.47, "colour_CIELAB": {"L*": 82, "a*": -6, "b*": 10, "C*": 11}, "sunlight_absorbed_by_an_opaque_piece_percent": 36, "daylight_through_a_10_nm_film_percent": 30, "width_of_hyperbolic_range_eV": 0.0, "absorption_of_a_small_sphere_in_water_um2_per_um3": {"400 to 700 nm": 25, "700 to 1350 nm": 5.4}, "mean_interband_ε2_from_800_to_2500_nm": 38}, "structure": {"cell": {"a": 4.507, "c": 10.291}, "sites": [["Ba", "2g", 0, 0.5, 0.2457], ["Pt", "1a", 0, 0, 0], ["Pt", "2g", 0, 0.5, 0.6249], ["Cu", "1b", 0.5, 0.5, 0], ["Ga", "1c", 0.5, 0.5, 0.5], ["Ga", "1d", 0, 0, 0.5], ["Ga", "2g", 0, 0.5, 0.8846]], "relaxed_in": "r²SCAN", "starting_structure": "a calculated one from the Alexandria database"}, "ground_state": {"method": "r²SCAN", "program": "dft", "energy_above_hull_meV_per_atom": 48, "magnetic_order": "none"}, "notes_on_the_results": {"notes": ["The free electrons' plasma energy is 4.26 eV (4.8 across c and 2.8 along c). The plasmon is given for light polarised across c, where the crystal conducts best. That polarisation's ε₁ first rises through zero at 4.61 eV, but with an ε₂ of 5.3 that is too damped to count as a plasmon. The lowest zero that is sharp, or has little loss, is the plasmon at 11.84 eV.", "Up to 8 eV, the mean ε₂ of the transitions between bands has a local peak of 8.5 at 3.2 eV. For light polarised across c, the ε₂ of the transitions between bands is already over 1 at 0.3 eV, the lowest energy that is looked at, so no onset is given. A clear window, in which it stays under 1 just above the plasmon, is looked for only where the plasmon lies under 5 eV.", "Between 0.5 and 5 eV, a small sphere of it in water absorbs with its most prominent peak at 2.76 eV, where its cross-section for each volume is 45 μm² per μm³ and ε is −2.0 + 4.6i for the polarisation that absorbs most. By 5 eV that cross-section has risen further, to 65. The sphere's plasmon needs ε₁ near −3.5 and a small ε₂.", "From 3.74 eV to 4.60 eV, ε₁ is negative for one polarisation and positive for another, and that is the widest of several such stretches. But to count as hyperbolic it has to be larger in size than ε₂ in both, and no such range is 0.05 eV wide. Within that stretch it comes nearest at 3.99 eV, where ε is −1.6 + 5.4i across c and 1.6 + 5.3i along c."]}, "run_times": {"this_property": ["r²SCAN single point with independent-particle optics (10 atoms, 294 k-points, 147-point k-mesh for the optics, 162 bands, k·p interpolation between the k-points): 2.0 min on 4 vCPUs (AMD EPYC)."]}}